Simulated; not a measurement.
{"formula": "Ag2W2O7", "space_group": "P-1", "property": "point defect", "of": {"defect": "interstitial Ag"}, "method": {"name": "DD-RSH-CAM supercell at one k-point, with the atoms held where r²SCAN left them after a search in PBEsol, and corrected for its size", "program": "VASP 6.6.1, with our DFT code for the band gap and the permittivities, and pydefect 0.10.1 for the correction"}, "notes": ["Charges from +3 to −1 were calculated, in a supercell of 88 atoms whose images lie 10.1 Å apart. There, at one mean-value k-point, away from Γ, VASP relaxed ten defect structures with PBEsol, and then, with r²SCAN, the best at each charge that the defect held. A relaxation stops, often at its first step in the second functional, once it is predicted to gain under 4 meV more in the first or 8 meV in the second, and that gain is counted. One that runs out of steps may have up to 50 meV left. The size correction (after Kumagai and Oba) uses a static permittivity of 10 to 21 by axis.", "Only its likeliest places were calculated, so a lower one may have been missed.", "The remaining notes are on the crystal's structure and ground state.", "r²SCAN puts Cu's and Ag's filled d levels too high, so such a compound's gap is typically 0.8 to 1.5 eV too narrow, and can close."], "caution": "Some of these results are doubtful; see the notes after them.", "values": {"stable_charges": null, "transition_levels": null}, "structure": {"cell": {"a": 6.014, "b": 7.084, "c": 7.605, "alpha": 72.55, "beta": 85.53, "gamma": 76.52}, "sites": [["Ag", "2i", 0.2212, 0.2132, 0.2452], ["Ag", "2i", 0.2237, 0.835, 0.539], ["W", "2i", 0.2321, 0.2465, 0.7239], ["W", "2i", 0.2254, 0.7906, 0.046], ["O", "2i", 0.0733, 0.7865, 0.2954], ["O", "2i", 0.1075, 0.1426, 1.0018], ["O", "2i", 0.1654, 0.5052, 0.6983], ["O", "2i", 0.2771, 0.5361, 0.0686], ["O", "2i", 0.2987, 0.9016, 0.8046], ["O", "2i", 0.3424, 0.2271, 0.5051], ["O", "2i", 0.482, 0.816, 0.1536]], "relaxed_in": "r²SCAN", "starting_structure": "a measured one from the Crystallography Open Database"}, "ground_state": {"method": "r²SCAN", "program": "our DFT code", "energy_above_hull_meV_per_atom": 0, "magnetic_order": "none"}, "notes_on_the_results": {"notes": ["VASP then ran DD-RSH-CAM on three of the defect's structures and on the perfect cell, with the atoms held. Those are the states that were stable in r²SCAN or might become so, with any other spin that lay lowest in PBEsol but that neither of the two could hold, and the hybrid hasn't tested any other charge. The valence-band top is the perfect cell's highest level, moved by r²SCAN's step from its k-point to the true top, and the gap of 4.0 eV is DD-RSH-CAM's by our DFT code. These values leave out spin–orbit coupling, which narrows the ground state's gap by 0.03 eV. DD-RSH-CAM's share of exact exchange falls from 100% at short range to 20% at long range, which is the inverse of the crystal's electronic permittivity, and is half way between at 0.3 Å. Where a band edge is made of d levels whose shell isn't full, DD-RSH-CAM's gap can be far too wide: by 1 to 3 eV in the monoxides from MnO to NiO (Liu et al., 2020, J. Phys.: Condens. Matter 32, 015502). In our tests it is 0.7 eV too wide in TiO₂, whose shell is empty, and in LiCoO₂, whose cobalt has no moment, it is 6.5 eV where HSE06 gives 4.2.", "Its levels in DD-RSH-CAM aren't settled, since at a charge of 0 and −1 a carrier has a wide orbital, which in so small a cell gains up to 0.3 eV too much by exchange with itself.", "Counting from the valence-band top, the study from r²SCAN's energies, in HSE06's gap of 2.9 eV, has (+1/0) not settled.", "These further numbers aren't settled. By DD-RSH-CAM's own states, at +1, 0 and −1, (+1/0) lies 0.28 eV below the conduction-band bottom, and (0/−1) lies 0.04 eV below the conduction-band bottom. The energy of an electron in a wide orbital depends on the cell. At its one k-point, the perfect crystal's lowest empty level lies 0.07 eV above the conduction-band bottom, and the electron gains up to 0.34 eV by exchange with itself.", "The remaining notes are on the crystal's structure and ground state.", "The crystal's relaxation moved far from the starting structure."], "on_the_method": {"known_error": "This sort of defect wasn't checked systematically, but donors' levels deeper than 0.1 eV were 0.4 eV from measured ones on average, and anion vacancies' 0.2 eV."}}, "run_times": {"this_property": ["Our DFT code, r²SCAN DFPT permittivity and Born charges with their ground state (22 atoms, 60 k-points, further k-points of its own for the field's response): 8 s on one H100 GPU.", "Our DFT code, RPA@r²SCAN dielectric matrix at one q-point with its ground state (22 atoms, 2 k-points, 1,254 empty bands, 150 eV screening cutoff): 21 s on 16 vCPUs (AMD EPYC).", "Our DFT code, DD-RSH-CAM single point (22 atoms, 36 k-points): 2.2 min on 16 vCPUs (AMD EPYC).", "Our DFT code, DD-RSH-CAM's screened stand-in single point with band energies (22 atoms, 36 k-points, bands at 1 k-point): 5.0 min on 16 vCPUs (AMD EPYC).", "Our DFT code, r²SCAN single point (22 atoms, 36 k-points): 13 s on 4 vCPUs (Intel Xeon 6975P-C).", "Our DFT code, HSE06 single point with band energies (22 atoms, 36 k-points, bands at 1 k-point): 2.8 min on 16 vCPUs (AMD EPYC).", "Our DFT code, r²SCAN single point with band energies (22 atoms, 72 k-points, bands at 4 k-points): 19 s on 4 vCPUs (AMD EPYC 9R45).", "Our DFT code, r²SCAN DFPT Γ-point phonons, permittivity and Born charges with their ground state (22 atoms, 60 k-points, further k-points of its own for the field's response): 10 s on one H100 GPU.", "pydefect, finite-size charge corrections, 18 runs: 2 to 4 s each on 4 vCPUs, summing to 47 s.", "Its runs, timed or not, include those on the perfect crystal, and the semilocal search for the defect's structures."]}}